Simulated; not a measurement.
{"formula": "MoCo3Ga2", "space_group": "P4/mmm", "property": "magnetic ordering temperature, exchange couplings and magnons", "method": {"name": "r²SCAN linear response, with a classical Monte Carlo", "program": "The DFT code and UppASD 6.0.2"}, "notes": ["The spins are turned slightly, with all the electrons free to relax, and the energy is mapped on E = −Σ J e·e over pairs of unit vectors, so a positive J favours parallel spins.", "The model leaves out anisotropy, which can hold a collinear order against a small gain.", "The Curie–Weiss temperature is much rougher than an ordering temperature, and can have the wrong sign where couplings compete.", "A coupling's neighbours are the number of such pairs that an atom of its first site has, on average.", "An element's sites are numbered as they come in the structure.", "The remaining notes are on the crystal's structure and ground state.", "r²SCAN puts the magnetic metals Cr, Fe and Co too low in energy beside many of their compounds, so one that has been made can seem unstable, most of all where that element is among its competing phases.", "r²SCAN can give a metal moments that are too large, or that the real one lacks, and can choose the wrong order."], "values": {"neel_temperature_K": 278, "mean_field_temperature_K": 427, "curie_weiss_temperature_K": -574, "model_keeps_the_order": false, "magnon_bandwidth_meV": null, "mean_spins_with_what_they_induce_μB": {"Co1": 0.59, "Co2": 1.28}, "chief_couplings": [{"pair": "Co1–Co1", "distance_Å": 2.78, "neighbours": 4, "spins": "opposed", "J_meV": 8.2}, {"pair": "Co1–Co1", "distance_Å": 3.94, "neighbours": 4, "spins": "parallel", "J_meV": -3.7}, {"pair": "Co2–Co2", "distance_Å": 2.78, "neighbours": 4, "spins": "opposed", "J_meV": -24.3}, {"pair": "Co2–Co2", "distance_Å": 3.44, "neighbours": 1, "spins": "opposed", "J_meV": -21.3}, {"pair": "Co2–Co2", "distance_Å": 3.94, "neighbours": 4, "spins": "parallel", "J_meV": -5.3}, {"pair": "Co2–Co2", "distance_Å": 5.22, "neighbours": 4, "spins": "opposed", "J_meV": 6.1}, {"pair": "Co2–Co2", "distance_Å": 6.04, "neighbours": 1, "spins": "parallel", "J_meV": 8.1}, {"pair": "Co1–Co2", "distance_Å": 3.02, "neighbours": 2, "spins": "parallel", "J_meV": 1.5}, {"pair": "Co1–Co2", "distance_Å": 4.11, "neighbours": 8, "spins": "opposed", "J_meV": -9.6}]}, "structure": {"cell": {"a": 2.783, "c": 9.476}, "sites": [["Mo", "1a", 0, 0, 0], ["Co", "1d", 0.5, 0.5, 0.5], ["Co", "2h", 0.5, 0.5, 0.1813], ["Ga", "2g", 0, 0, 0.3425]], "relaxed_in": "r²SCAN", "starting_structure": "a calculated one from the Alexandria database"}, "ground_state": {"method": "r²SCAN", "program": "dft", "energy_above_hull_meV_per_atom": 49, "magnetic_order": "antiferromagnetic"}, "notes_on_the_results": {"notes": ["In this calculation it is a metal.", "All of one atom's couplings add up to: Co1 +41.4, Co2 +128 meV. In such a sum each counts as positive where it favours this order. The model fades them out between 12 and 24 Å, and each sum is of the faded ones, though the chief couplings are given whole. In the model, parallel spins lie 122 meV per spin above this order, with the structure held.", "Cooled in UppASD, the model ends in a spiral or canted state, 0.45 meV per spin below this order. That gain is 0.9% of the cooled state's energy. In that state the Co1–Co1 pairs at 2.78 Å that are opposed in this order have a mean cosine of −0.34, and the Co1–Co2 pairs at 4.11 Å that are opposed in this order have a mean cosine of −0.87.", "In a classical Monte Carlo (UppASD) the cooled state orders at 278 K, against 427 K in mean field. That state isn't the collinear order that was calculated, but is nearly level with it and has no net moment either, so its temperatures are taken for the crystal's. Pairs with the small moments of Co1 carry 43% of the couplings. Such moments change their size as they turn, which the model leaves out, so the temperatures are rough. Couplings that oppose this order cancel 50% of those that favour it. The Monte Carlo's figure is sensitive to errors in that share.", "The response is on a k-mesh of 675 points, with a smearing of 0.1 eV.", "A metal's distant couplings converge slowly. In our test on 142 metals of up to 16 atoms, by the force theorem, a k-mesh 1.5 times as fine, with the couplings faded out by 36 Å, changed the mean-field temperature by a median 1%. It changed those stiffnesses and magnon speeds that we would give as values by a median 3%, and one in ten by over 14%, and it reversed the order's stability against small turns in 9 of the metals."]}, "run_times": {"this_property": ["r²SCAN single point (12 atoms, 100 k-points, spin-polarised, light settings): 27 s on 4 vCPUs (AMD EPYC).", "r²SCAN single point with exchange couplings (12 atoms, 675 k-points, spin-polarised): 5.5 min on 16 vCPUs (Intel Xeon).", "UppASD, classical Heisenberg Monte Carlo temperature scan with the model's ground state (6 spins and 7,194 couplings per cell, supercells of some thousands of spins): 9.6 min on 4 vCPUs (AMD EPYC).", "Together these used 2.1 vCPU-hours."]}}